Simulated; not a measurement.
{"formula": "La8IrAl2", "space_group": "C2/m", "property": "Bader charges", "method": {"name": "r²SCAN, with Bader's analysis of the density", "program": "our DFT code", "known_error": "In our tests on over 100 crystals, our DFT code's and VASP's mean charges of an element differed by 0.01 e in the median, and by about 0.3 e at most, in perchlorates, where our DFT code's match a calculation with all the electrons."}, "notes": ["Sites are numbered by element in the order of the structure's list, and are given only where an element's atoms differ by 0.05 e or more.", "A Bader charge is not an oxidation state: in a salt it's usually smaller, and in an alloy it also counts how the atoms share the space.", "Our own script averages the atoms' charges, and gives any maximum of the density on a bond between two like atoms of a non-metal or metalloid to those atoms.", "Electrons between the atoms, as in an electride, count as an atom's unless the density has a maximum there.", "The values leave out spin–orbit coupling."], "values": {"mean_charges_e": {"La": 0.72, "Ir": -2.39, "Al": -1.67}, "charges_of_unlike_sites_e": {"La1": 0.67, "La2": 0.75, "La3": 0.7, "La4": 0.74}, "mean_basin_volumes_Å3": {"La": 28.9, "Ir": 34.3, "Al": 35.7}}, "structure": {"cell": {"a": 18.805, "b": 5.439, "c": 6.985, "beta": 109.63}, "sites": [["La", "4i", 0.0945, 0, 0.4116], ["La", "4i", 0.1516, 0, 0.9296], ["La", "4i", 0.2874, 0, 0.7446], ["La", "4i", 0.4923, 0, 0.2171], ["Ir", "2a", 0, 0, 0], ["Al", "4i", 0.3229, 0, 0.3074]], "relaxed_in": "r²SCAN", "starting_structure": "a calculated one from the Alexandria database"}, "ground_state": {"method": "r²SCAN", "program": "our DFT code", "energy_above_hull_meV_per_atom": 31, "magnetic_order": "none"}, "run_times": {"this_property": ["Our DFT code, r²SCAN single point with Bader charges (11 atoms, 288 k-points): 19 s on 16 vCPUs (AMD EPYC)."]}}